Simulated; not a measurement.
{"formula": "Rh2Ge3S3", "space_group": "R-3", "property": "band gap under pressure", "method": {"name": "r²SCAN, from cells of slightly less and more volume with the shape and atoms relaxed, at 0 K", "program": "dft", "known_error": "In our tests of r²SCAN on nine mostly stiff crystals without moments, the gap's dE/d ln V was on average 1.0 eV from the measured one and its dE/dP 7 meV per GPa, though a soft crystal's error per GPa can be many times that."}, "caution": "Some of these results are doubtful; see the notes after them.", "values": {"gap_slope_with_pressure_meV_per_GPa": -3.3, "gap_slope_with_log_volume_eV": 0.4, "least_direct_gap_slope_with_log_volume_eV": null, "hydrostatic_bulk_modulus_GPa": 122}, "structure": {"cell": {"a": 11.743, "c": 14.449}, "sites": [["Rh", "6c", 0, 0, 0.2489], ["Rh", "18f", 0.0007, 0.4988, 0.7527], ["Ge", "18f", 0.0173, 0.1801, 0.3392], ["Ge", "18f", 0.0564, 0.599, 0.6018], ["S", "18f", 0.0259, 0.1883, 0.8339], ["S", "18f", 0.0501, 0.5959, 0.0953]], "relaxed_in": "r²SCAN", "starting_structure": "a calculated one from the Materials Project"}, "ground_state": {"method": "r²SCAN", "program": "dft", "energy_above_hull_meV_per_atom": 0, "band_gap_eV": 0.76, "magnetic_order": "none"}, "notes_on_the_results": {"notes": ["With 2% less and more volume (steps of 0.02 in ln V), and the shape and atoms relaxed, the pressure changes by +2.57 and −2.33 GPa, which is a bulk modulus of 122 GPa. Each 1% of volume changes a by 0.34% and c by 0.32%.", "The r²SCAN gap changes by −9 meV when squeezed and by +7 meV when stretched, so dE/d ln V is 0.40 eV and dE/dP is −3.3 meV per GPa.", "The least direct gap changes by +20 meV when squeezed and by −35 meV when stretched. Those make no single slope. The squeezed side alone gives a dE/d ln V of −0.98 eV and the stretched side −1.75, and neither counts as a result.", "A slope of under 1 eV in the volume is within the method's error, so even its sign is unsure.", "The remaining notes are on the crystal's structure and ground state.", "At its size, the gap in r²SCAN is typically 20 to 40% too narrow, by our tests, and can be under half the real one."]}, "run_times": {"this_property": ["r²SCAN relaxation in a fixed cell, 5 runs (32 atoms, 81 k-points): from 14 s (1 step) to 87 s (4 steps) on 16 vCPUs, summing to 3.4 min.", "r²SCAN single point with band energies, 3 runs (32 atoms, 54 k-points, bands at 10 k-points): 11 to 24 s each on 16 vCPUs, summing to 59 s.", "Together these used 70 vCPU-minutes."]}}